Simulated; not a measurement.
{"formula": "BaCo2Ga2", "space_group": "Fddd", "property": "relaxed structure and formation energy", "method": {"name": "r²SCAN", "program": "dft", "known_error": "On magnetic metals in our tests, it missed measured formation enthalpies by 0.08 eV per atom and volumes by 2% on average. Its competing phases and elements may have used any of our builds. Put on one zero, their energies agreed within 0.13 meV per atom in nine of ten, but about one magnetic run in fifty ended in another state."}, "notes": ["A learned potential took the relaxation's first steps, and DFT finished it. No distortion of lower symmetry was looked for, except any that an order of spins or orbitals brings, so the crystal may be unstable against one.", "The hull is built from a list of measured and predicted phases of these elements, in the same method. Most of those were relaxed by a learned potential and then loosely by DFT, which in a few left the potential's cell as it was.", "In our tests the cohesive energies of 22 transition metals missed by 0.4 eV per atom on average, and a compound carries its elements' errors in proportion.", "The formation energy is relative to bcc Ba, ferromagnetic fcc Co (lower in r²SCAN than its usual form) and α-Ga.", "Our list of phases has no other structure of this formula, so none was compared.", "r²SCAN puts the magnetic metals Cr, Fe and Co too low in energy beside many of their compounds, so one that has been made can seem unstable, most of all where that element is among its competing phases. In our tests, the formation energies of CoSb, Co₂P, Zr₂Co, HfCo₂, FeGe, FeSi and Cr₃Si lay about 0.1 to 0.2 eV per atom above measured ones, but those of Pt's alloys with Cr or Fe (CrPt₃, FePt, FePt₃ and Fe₃Pt) lay about as far below.", "r²SCAN can give a metal moments that are too large, or that the real one lacks, and can choose the wrong order."], "caution": "Some of these results are doubtful; see the notes after them.", "values": {"formation_energy_eV_per_atom": -0.098, "energy_above_hull_meV_per_atom": 248, "cohesive_energy_eV_per_atom": 3.53, "band_gap_eV": 0.0, "states_at_fermi_level_per_eV_per_atom": 0.2, "unenhanced_sommerfeld_coefficient_mJ_per_K2_per_mol_of_atoms": 0.46, "density_g_per_cm3": 6.51, "volume_Å3_per_atom": 20.13, "magnetic_order": "antiferromagnetic", "kind_of_order_is_decided_in_this_method": true, "net_moment_μB_per_formula_unit": 0.0, "dimensions_of_bonding": 3, "is_polar": false, "nearest_neighbours_Å": {"Co–Ga": 2.37, "Ba–Ga": 3.39}, "neighbours": {"Ba": "10 Ga (2 at 3.39, 4 at 3.53 and 4 at 3.61 Å) and 8 Co (4 at 3.39 and 4 at 3.48 Å)", "Co": "4 Ga (2 at 2.37 and 2 at 2.39 Å), 3 Co (1 at 2.89 and 2 at 3.07 Å) and 4 Ba (2 at 3.39 and 2 at 3.48 Å)", "Ga": "4 Co (2 at 2.37 and 2 at 2.39 Å), 5 Ba (1 at 3.39, 2 at 3.53 and 2 at 3.61 Å) and 2 Ga at 3.41 Å"}, "lowest_mixture_of_other_formulas": [{"formula": "BaGa2", "space_group": "P6/mmm", "share_of_atoms": 0.6, "formation_energy_eV_per_atom": -0.577, "structure_is_from": "the Materials Project"}, {"formula": "Co", "share_of_atoms": 0.4}], "energy_above_that_mixture_meV_per_atom": 248}, "structure": {"origin_choice": 2, "cell": {"a": 6.137, "b": 10.593, "c": 12.384}, "sites": [["Ba", "8a", 0.125, 0.125, 0.125], ["Co", "16g", 0.125, 0.125, 0.5081], ["Ga", "16f", 0.125, 0.445, 0.125]], "relaxed_in": "r²SCAN", "before_relaxation": {"source": "a guess, made by putting other elements into a known structure and scaling its cell", "space_group": "Fddd", "origin_choice": 2, "cell": {"a": 5.829, "b": 10.204, "c": 13.041}, "sites": [["Ba", "8a", 0.125, 0.125, 0.125], ["Co", "16g", 0.125, 0.125, 0.505], ["Ga", "16f", 0.125, 0.4468, 0.125]]}}, "notes_on_the_results": {"notes": ["The states at the Fermi level are averaged over about 0.1 eV. Its bands overlap so little that this average may be what gives it most of them, so they and the Sommerfeld coefficient are only rough.", "Any gap is under 0.05 eV, as the valence and conduction bands touch or nearly do. They are at most 0.02 eV apart."]}, "run_times": {"relaxation_and_ground_state": ["The learned potential PET-OMat, first guess at the structure, which DFT may not use (10 atoms): 11 s on 4 vCPUs (AMD EPYC).", "r²SCAN single point, 11 runs (10 atoms): from 12 s (6×6×6 k-mesh, light settings) to 46 s (6×6×6 k-mesh, spin-polarised, light settings) on 4 vCPUs (AMD EPYC), summing to 4.8 min.", "r²SCAN single point, 12 runs (spin-polarised): from 11 s (10 atoms, 6×6×6 k-mesh, light settings) to 34 s (10 atoms, 448 k-points) on 16 vCPUs (AMD EPYC), summing to 4.2 min.", "r²SCAN relaxation, 5 runs (10 atoms, spin-polarised): from 19 s (180 k-points, 6 steps) to 40 s (180 k-points, 9 steps) on 16 vCPUs (AMD EPYC), summing to 2.7 min.", "r²SCAN single point with band energies, 3 runs (10 atoms, 432 k-points, spin-polarised): from 24 s (bands at 15 k-points) to 57 s (bands at 179 k-points) on 16 vCPUs (AMD EPYC), summing to 1.9 min.", "Together these used 2.7 vCPU-hours."]}}